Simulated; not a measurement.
{"formula": "MgAl2O4", "space_group": "Fd-3m", "property": "the optical frequencies, with the atoms that move in each", "method": {"name": "lattice dynamics at Γ, starting from the crystal as relaxed in revPBE+D3", "program": "our DFT code", "run_in": "revPBE+D3", "as_run": ["Our DFT code calculated the vibrations at Γ by perturbation theory in revPBE+D3, for the relaxed crystal."], "in_general": "The harmonic frequencies at the zone centre of the primitive cell are calculated in the ground state's own method and magnetic order, for a metal or an insulator. They leave out the longitudinal shift, anharmonicity and the rest of the zone, so they can't show that a crystal is stable. Against 15 or more crystals' measurements, r²SCAN's and HSE06's highest frequency was typically 2 or 3% off, more if soft. Our DFT code gives the force constants, or VASP the forces on displaced atoms, from which our own scripts take them. The scripts impose the crystal's symmetry and the acoustic sum rule, and find the modes."}, "notes": ["Our DFT code calculated the vibrations at Γ by perturbation theory in revPBE+D3, for the relaxed crystal."], "values": {"lowest_optical_vibration_at_Γ_in_cm⁻¹": 254, "highest_vibration_at_Γ_without_the_longitudinal_shift_in_cm⁻¹": 758}, "structure": {"origin_choice": 2, "cell": {"a": 8.105}, "sites": [["Mg", "8a", 0.125, 0.125, 0.125], ["Al", "16d", 0.5, 0.5, 0.5], ["O", "32e", 0.2632, 0.2632, 0.2632]], "relaxed_in": "revPBE+D3", "starting_structure": "a measured one from the Crystallography Open Database"}, "notes_on_the_results": {"notes": ["Optical vibrations at Γ in cm⁻¹, each with the element that has the largest share of its kinetic energy: 254 (×3, 79% Al), 296 (×3, 49% Mg), 309 (×3, 70% Mg), 338 (×3, 100% O), 386 (×2, 100% Al), 397 (×2, 100% O), 455 (×3, 79% O), 471 (×3, 52% Al), 553 (×3, 79% O), 577 (×3, 50% Al), 591 (×2, 100% O), 652 (100% Al), 664 (×3, 91% O), 672 (×3, 63% O), 743 (100% O), 758 (100% O). In a polar crystal these are the transverse frequencies.", "Each element's frequency in cm⁻¹, if one of its atoms moved in every primitive cell, all in step, with the other atoms held, as a root mean square over sites and directions: Mg 403, Al 445 and O 520. The root mean square of all the frequencies at Γ, with the three acoustic ones as zero, is 484 cm⁻¹."]}, "run_times": {"this_calculation": ["Our DFT code, revPBE+D3 DFPT Γ-point phonons with their ground state (14 atoms, 4×4×4 k-mesh): 20 s on 4 vCPUs (Intel Xeon)."]}}